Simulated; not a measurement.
{"material": "VPd₃ on O-terminated diamond(110)", "family": "contacts to diamond", "design": {"semiconductor": "diamond", "face": "(110)", "contact": "VPd3", "termination": "O"}, "name": "VPd₃ on O-terminated diamond(110)", "semiconductor": "diamond", "semiconductor_face": "(110)", "contact": "VPd3", "contact_structure": "relaxed from COD 2311010", "contact_space_group": "I4/mmm", "spin": "none, so any magnetic order is left out", "terminating_element": "O", "segregated_element": null, "method": "Periodic cells of alternating semiconductor and contact, each with two interfaces and its own orientation of the contact, which takes the strain. The learned potential PET-MAD chose each cell's endings and arrangement. Our DFT code then relaxed all but the semiconductor's middle in r²SCAN (PAW, 480 eV). A barrier joins r²SCAN's Fermi level to the bulk's HSE06 band edges through the electrostatic potential in that middle, with spin–orbit coupling in the valence edge. It and the interface energy are means of the cell's two interfaces. The interface energy is against the bulk semiconductor and the strained contact, whose strain energy is the learned potential's, at the chemical potentials given, which are in the middle of any range that is left free, and against the pure element for any added atoms. That with no reservoir has each cell at the potentials that favour it least, of those that the two crystals allow. A relaxation has settled once its forces are under 0.12 eV/Å and the next step promises under 0.03 eV, or once they are under 0.35 eV/Å and two steps have gained under 0.03 eV.", "check_against_measurements": {"summary": "This method failed its comparison with measurements on such contacts. Against published hole barriers of 38 contacts on bare or terminated diamond, it was 0.62 eV off (root mean square), and 0.31 eV too high on average. The difference between two contacts or terminations was 0.66 eV off, which ties with the 0.67 eV of predicting none. Compounds and interface energies are unchecked. That comparison came before terminated faces were made to keep their order, and a rerun of most of those cases was no better. The calculated gap is 5.30 eV, against a measured 5.47 (as quoted by Baumann and Nemanich, Journal of Applied Physics 83, 2072, 1998). So these values are this method's, and aren't known to be a real contact's.", "properties": {}}, "notes": ["with one cell, the barrier is that of the arrangement found, and another search could give a different one", "the interface energy includes the added atoms' binding, against their own gas or crystal, so it can be negative", "every interface is clean and at 0 K; the search lets the outer 3 to 4 Å of each crystal mix, which for a reactive metal can take up most or all of the contact, as that may be only 11 Å thick", "the search is short and can miss the lowest arrangement, and the barriers have no image lowering or band bending", "the k-mesh is shifted to leave out the zone's centre, so states at a band's very edge aren't sampled; a negative barrier means that the Fermi level lies in the band, and its size is rough", "VASP supplied the band edges' small steps from the k-mesh to the true extrema, and the spin–orbit shift", "each face has one terminating atom for each of its outer atoms, and the search favoured arrangements that keep that layer on it under the contact"], "electron_barrier_eV": 3.39, "hole_barrier_eV": 1.91, "hse06_band_gap_eV": 5.3, "interface_energy_J_per_m2": -1.19, "interface_energy_with_no_reservoir_J_per_m2": -0.97, "values_are": "means over the cells", "cells_without_a_result": 0, "barrier_standard_error_eV": 0.52, "barrier_standard_error_is": "from the 0.52 eV by which such a contact's cells usually scatter", "chemical_potentials_against_the_elements_eV": {"C": 0.0, "V": -0.49, "Pd": -0.16}, "cells": [{"contact_face": "(101)", "contact_strains_percent": [6.5, 1.5], "area_angstrom2": 53.8, "formula": "C180O24Pd36V15", "electron_barrier_eV": 3.39, "hole_barrier_eV": 1.91, "interface_energy_J_per_m2": -1.19, "rough_electron_barriers_at_the_semiconductors_upper_and_lower_faces_from_the_field_in_its_middle_eV": [3.56, 3.21], "k_mesh": [6, 4, 1], "largest_force_eV_per_angstrom": 0.339, "relaxation_settled": true, "thickest_mixed_layer_angstrom": 0.0, "contact_atoms": 51, "contact_atoms_over_3.6_angstrom_from_the_semiconductors": 42, "structure_from_the_learned_potential": {"lattice_angstrom": [[5.035, 0.0, 0.0], [0.0, 10.682, 0.0], [-0.724, -3.673, 35.926]], "species": ["Pd", "Pd", "Pd", "Pd", "Pd", "Pd", "Pd", "Pd", "Pd", "V", "V", "V", "O", "O", "O", "O", "O", "O", "O", "O", "O", "O", "O", "O", "C", "C", "C", "C", "C", "C", "C", "C", "C", "C", "C", "C", "C", "C", "C", "C", "C", "C", "C", "C", "C", "C", "C", "C", "C", "C", "C", "C", "C", "C", "C", "C", "C", "C", "C", "C", "C", "C", "C", "C", "C", "C", "C", "C", "C", "C", "C", "C", "C", "C", "C", "C", "C", "C", "C", "C", "C", "C", "C", "C", "C", "C", "C", "C", "C", "C", "C", "C", "C", "C", "C", "C", "C", "C", "C", "C", "C", "C", "C", "C", "C", "C", "C", "C", "C", "C", "C", "C", "C", "C", "C", "C", "C", "C", "C", "C", "C", "C", "C", "C", "C", "C", "C", "C", "C", "C", "C", "C", "C", "C", "C", "C", "C", "C", "C", "C", "C", "C", "C", "C", "C", "C", "C", "C", "C", "C", "C", "C", "C", "C", "C", "C", "C", "C", "C", "C", "C", "C", "C", "C", "C", "C", "C", "C", "C", "C", "C", "C", "C", "C", "C", "C", "C", "C", "C", "C", "C", "C", "C", "C", "C", "C", "C", "C", "C", "C", "C", "C", "C", "C", "C", "C", "C", "C", "C", "C", "C", "C", "C", "C", "O", "O", "O", "O", "O", "O", "O", "O", "O", "O", "O", "O", "V", "V", "V", "Pd", "Pd", "Pd", "Pd", "Pd", "Pd", "Pd", "Pd", "Pd", "V", "V", "V", "Pd", "Pd", "Pd", "Pd", "Pd", "Pd", "Pd", "Pd", "Pd", "V", "V", "V", "Pd", "Pd", "Pd", "Pd", "Pd", "Pd", "Pd", "Pd", "Pd", "V", "V", "V"], "cartesian_positions_angstrom": [[4.209, 3.362, -14.629], [2.897, 10.314, -14.337], [0.898, 6.767, -14.253], [0.322, 0.868, -14.066], [3.43, 7.804, -13.537], [1.555, 4.251, -13.477], [0.838, 9.146, -13.078], [2.703, 1.894, -13.037], [4.01, 5.315, -12.898], [0.257, 2.428, -11.986], [3.804, 10.328, -11.664], [1.233, 6.89, -11.565], [3.865, 1.575, -11.009], [1.236, 5.222, -10.895], [3.775, 8.738, -10.882], [1.23, 8.573, -10.862], [1.33, 1.574, -10.866], [4.826, 6.835, -10.526], [3.51, 4.689, -10.541], [2.61, 3.554, -10.53], [0.126, 3.414, -10.571], [2.505, 10.541, -10.489], [0.079, 10.51, -10.479], [2.616, 6.91, -10.466], [3.833, 1.86, -9.509], [1.329, 1.895, -9.487], [1.249, 8.909, -9.467], [1.222, 5.4, -9.461], [3.77, 8.958, -9.458], [2.611, 2.736, -9.385], [4.957, 6.17, -9.355], [2.498, 9.779, -9.368], [0.051, 2.71, -9.394], [0.014, 9.77, -9.357], [2.492, 6.225, -9.306], [3.691, 5.322, -9.29], [1.286, 0.901, -8.227], [3.793, 0.881, -8.242], [1.236, 7.981, -8.214], [3.758, 7.998, -8.21], [1.266, 4.432, -8.209], [4.994, 7.119, -8.164], [0.018, 0.017, -8.179], [2.523, 0.01, -8.174], [0.018, 3.574, -8.153], [2.535, 3.562, -8.137], [2.494, 7.132, -8.133], [3.777, 4.428, -8.118], [3.776, 8.918, -6.943], [1.256, 8.911, -6.945], [1.252, 5.344, -6.932], [1.265, 1.788, -6.936], [3.782, 1.781, -6.946], [2.521, 9.797, -6.926], [0.01, 9.806, -6.924], [5.029, 6.234, -6.91], [0.003, 2.669, -6.92], [2.52, 2.669, -6.908], [2.515, 6.227, -6.896], [3.782, 5.338, -6.883], [3.782, 8.011, -5.677], [1.262, 0.888, -5.676], [3.779, 0.886, -5.679], [2.515, -0.002, -5.67], [1.246, 4.442, -5.672], [1.258, 8.015, -5.678], [0.004, 0.005, -5.665], [-0.011, 3.559, -5.655], [0.002, 7.125, -5.658], [2.513, 3.562, -5.65], [2.516, 7.128, -5.66], [3.766, 4.45, -5.644], [3.78, 8.904, -4.413], [1.254, 1.783, -4.412], [5.039, 9.796, -4.41], [3.772, 1.775, -4.408], [2.521, 9.796, -4.402], [1.26, 8.903, -4.411], [-0.01, 2.668, -4.404], [2.516, 2.669, -4.401], [2.516, 6.236, -4.404], [1.26, 5.341, -4.408], [5.036, 6.23, -4.401], [3.776, 5.344, -4.397], [0.0, 7.121, -3.147], [3.777, 4.451, -3.147], [0.0, 0.0, -3.147], [3.777, 8.011, -3.147], [0.0, 3.561, -3.147], [3.777, 0.89, -3.147], [2.518, 7.121, -3.147], [1.259, 4.451, -3.147], [2.518, 0.0, -3.147], [1.259, 8.011, -3.147], [2.518, 3.561, -3.147], [1.259, 0.89, -3.147], [1.259, 8.902, -1.888], [0.0, 6.231, -1.888], [1.259, 1.78, -1.888], [0.0, 9.792, -1.888], [1.259, 5.341, -1.888], [0.0, 2.67, -1.888], [3.777, 8.902, -1.888], [2.518, 6.231, -1.888], [3.777, 1.78, -1.888], [2.518, 9.792, -1.888], [3.777, 5.341, -1.888], [2.518, 2.67, -1.888], [2.518, 0.0, -0.629], [1.259, 8.011, -0.629], [2.518, 3.561, -0.629], [1.259, 0.89, -0.629], [2.518, 7.121, -0.629], [1.259, 4.451, -0.629], [0.0, 0.0, -0.629], [3.777, 8.011, -0.629], [0.0, 3.561, -0.629], [3.777, 0.89, -0.629], [0.0, 7.121, -0.629], [3.777, 4.451, -0.629], [3.777, 1.78, 0.629], [2.518, 9.792, 0.629], [3.777, 5.341, 0.629], [2.518, 2.67, 0.629], [3.777, 8.902, 0.629], [2.518, 6.231, 0.629], [1.259, 1.78, 0.629], [0.0, 9.792, 0.629], [1.259, 5.341, 0.629], [0.0, 2.67, 0.629], [1.259, 8.902, 0.629], [0.0, 6.231, 0.629], [0.0, 3.561, 1.888], [3.777, 0.89, 1.888], [0.0, 7.121, 1.888], [3.777, 4.451, 1.888], [0.0, 0.0, 1.888], [3.777, 8.011, 1.888], [2.518, 3.561, 1.888], [1.259, 0.89, 1.888], [2.518, 7.121, 1.888], [1.259, 4.451, 1.888], [2.518, 0.0, 1.888], [1.259, 8.011, 1.888], [1.259, 5.341, 3.147], [0.0, 2.67, 3.147], [1.259, 8.902, 3.147], [0.0, 6.231, 3.147], [1.259, 1.78, 3.147], [0.0, 9.792, 3.147], [3.777, 5.341, 3.147], [2.518, 2.67, 3.147], [3.777, 8.902, 3.147], [2.518, 6.231, 3.147], [3.777, 1.78, 3.147], [2.518, 9.792, 3.147], [2.52, 7.116, 4.403], [2.516, 3.554, 4.399], [0.002, 3.555, 4.404], [2.517, -0.005, 4.401], [5.038, -0.009, 4.405], [1.261, 4.444, 4.406], [3.774, 4.442, 4.412], [1.259, 0.886, 4.414], [1.264, 8.004, 4.409], [3.778, 0.883, 4.41], [3.774, 8.005, 4.406], [5.035, 7.12, 4.405], [2.516, 6.233, 5.654], [2.526, 9.784, 5.65], [-0.002, 9.785, 5.657], [0.007, 2.669, 5.658], [2.511, 2.673, 5.649], [5.039, 6.233, 5.663], [1.262, 5.345, 5.672], [1.262, 1.783, 5.675], [3.777, 5.351, 5.676], [3.78, 8.897, 5.67], [1.261, 8.904, 5.677], [3.774, 1.792, 5.674], [2.515, 3.572, 6.884], [5.041, 0.007, 6.89], [2.52, 0.007, 6.887], [2.528, 7.124, 6.897], [0.005, 3.567, 6.894], [5.033, 7.133, 6.904], [3.776, 7.997, 6.944], [1.257, 4.438, 6.95], [1.262, 0.87, 6.951], [3.782, 0.876, 6.955], [3.78, 4.434, 6.959], [1.266, 7.989, 6.962], [5.041, 9.78, 8.071], [2.506, 2.661, 8.071], [2.535, 9.782, 8.079], [2.529, 6.213, 8.086], [0.017, 2.655, 8.079], [5.025, 6.232, 8.104], [1.255, 5.407, 8.205], [1.263, 1.812, 8.201], [1.268, 8.962, 8.219], [3.778, 1.849, 8.216], [3.782, 8.946, 8.226], [3.782, 5.386, 8.238], [2.451, 3.461, 9.153], [4.984, 10.567, 9.165], [0.079, 3.454, 9.161], [2.532, 7.003, 9.181], [2.594, 10.564, 9.175], [5.023, 7.013, 9.209], [3.833, 8.683, 9.569], [1.272, 1.599, 9.643], [1.261, 5.232, 9.656], [3.763, 1.718, 9.67], [3.785, 5.137, 9.675], [1.257, 8.788, 9.685], [1.261, 10.642, 10.311], [3.778, 3.432, 10.301], [1.269, 6.88, 10.362], [3.047, 8.612, 11.571], [4.243, 1.04, 11.782], [1.408, 4.609, 11.878], [3.834, 6.075, 12.225], [1.663, 2.068, 12.688], [0.441, 9.425, 12.444], [4.19, 3.447, 12.914], [1.352, 6.983, 13.106], [2.832, 10.36, 13.512], [2.276, 4.538, 14.09], [3.777, 7.941, 13.966], [0.239, 0.614, 14.062], [3.241, 1.859, 14.989], [4.742, 5.517, 14.758], [1.163, 8.927, 14.998], [0.721, 3.06, 15.351], [2.233, 6.486, 15.689], [3.701, 9.948, 16.035], [3.291, 4.026, 16.501], [4.756, 7.442, 16.648], [1.234, 0.528, 16.378], [0.656, 5.054, 17.356], [2.186, 8.446, 17.359], [4.197, 1.618, 17.3], [1.538, 2.646, 18.026], [3.114, 6.043, 18.244], [5.18, 9.591, 18.296], [4.106, 3.525, 19.071], [0.604, 7.029, 19.262], [2.697, 0.207, 18.706], [1.61, 4.554, 19.894], [3.108, 8.314, 19.627], [5.216, 1.126, 19.799], [4.18, 5.463, 20.642], [1.067, 9.517, 20.635], [2.575, 2.106, 20.672]]}, "structure_relaxed_in_r2scan": {"lattice_angstrom": [[5.035, 0.0, 0.0], [0.0, 10.682, 0.0], [-0.765, -3.585, 35.875]], "species": ["Pd", "Pd", "Pd", "Pd", "Pd", "Pd", "Pd", "Pd", "Pd", "V", "V", "V", "O", "O", "O", "O", "O", "O", "O", "O", "O", "O", "O", "O", "C", "C", "C", "C", "C", "C", "C", "C", "C", "C", "C", "C", "C", "C", "C", "C", "C", "C", "C", "C", "C", "C", "C", "C", "C", "C", "C", "C", "C", "C", "C", "C", "C", "C", "C", "C", "C", "C", "C", "C", "C", "C", "C", "C", "C", "C", "C", "C", "C", "C", "C", "C", "C", "C", "C", "C", "C", "C", "C", "C", "C", "C", "C", "C", "C", "C", "C", "C", "C", "C", "C", "C", "C", "C", "C", "C", "C", "C", "C", "C", "C", "C", "C", "C", "C", "C", "C", "C", "C", "C", "C", "C", "C", "C", "C", "C", "C", "C", "C", "C", "C", "C", "C", "C", "C", "C", "C", "C", "C", "C", "C", "C", "C", "C", "C", "C", "C", "C", "C", "C", "C", "C", "C", "C", "C", "C", "C", "C", "C", "C", "C", "C", "C", "C", "C", "C", "C", "C", "C", "C", "C", "C", "C", "C", "C", "C", "C", "C", "C", "C", "C", "C", "C", "C", "C", "C", "C", "C", "C", "C", "C", "C", "C", "C", "C", "C", "C", "C", "C", "C", "C", "C", "C", "C", "C", "C", "C", "C", "C", "C", "O", "O", "O", "O", "O", "O", "O", "O", "O", "O", "O", "O", "V", "V", "V", "Pd", "Pd", "Pd", "Pd", "Pd", "Pd", "Pd", "Pd", "Pd", "V", "V", "V", "Pd", "Pd", "Pd", "Pd", "Pd", "Pd", "Pd", "Pd", "Pd", "V", "V", "V", "Pd", "Pd", "Pd", "Pd", "Pd", "Pd", "Pd", "Pd", "Pd", "V", "V", "V"], "cartesian_positions_angstrom": [[4.217, 3.309, -14.626], [2.904, 10.241, -14.312], [0.891, 6.698, -14.204], [0.31, 0.816, -13.999], [3.414, 7.718, -13.499], [1.574, 4.173, -13.468], [0.829, 9.096, -13.034], [2.727, 1.829, -13.034], [4.055, 5.219, -12.852], [0.251, 2.445, -12.024], [3.792, 10.389, -11.681], [1.215, 6.911, -11.554], [3.869, 1.574, -11.028], [1.22, 5.231, -10.882], [3.778, 8.76, -10.906], [1.235, 8.574, -10.842], [1.341, 1.6, -10.882], [4.822, 6.865, -10.511], [3.506, 4.683, -10.547], [2.586, 3.561, -10.508], [0.129, 3.41, -10.552], [2.51, 10.557, -10.47], [0.077, 10.557, -10.464], [2.622, 6.917, -10.457], [3.837, 1.852, -9.497], [1.331, 1.89, -9.496], [1.254, 8.918, -9.465], [1.208, 5.399, -9.458], [3.773, 8.958, -9.476], [2.613, 2.731, -9.379], [4.938, 6.172, -9.365], [2.508, 9.786, -9.369], [0.053, 2.701, -9.402], [0.016, 9.79, -9.37], [2.484, 6.223, -9.311], [3.675, 5.307, -9.303], [1.292, 0.896, -8.231], [3.801, 0.882, -8.242], [1.239, 7.987, -8.213], [3.758, 7.996, -8.22], [1.254, 4.427, -8.209], [4.999, 7.111, -8.169], [0.024, 0.016, -8.172], [2.531, 0.01, -8.169], [0.002, 3.569, -8.157], [2.533, 3.566, -8.134], [2.491, 7.131, -8.14], [3.767, 4.434, -8.112], [3.777, 8.916, -6.949], [1.249, 8.91, -6.943], [1.251, 5.351, -6.934], [1.27, 1.786, -6.941], [3.786, 1.789, -6.946], [2.52, 9.796, -6.924], [0.004, 9.806, -6.923], [5.024, 6.239, -6.908], [0.011, 2.67, -6.92], [2.52, 2.669, -6.912], [2.509, 6.242, -6.893], [3.773, 5.346, -6.889], [3.776, 8.019, -5.675], [1.265, 0.887, -5.678], [3.778, 0.885, -5.681], [2.518, -0.004, -5.667], [1.257, 4.445, -5.674], [1.255, 8.015, -5.672], [0.003, 0.0, -5.661], [0.002, 3.558, -5.654], [-0.003, 7.127, -5.659], [2.519, 3.558, -5.654], [2.515, 7.128, -5.647], [3.776, 4.449, -5.652], [3.776, 8.906, -4.409], [1.261, 1.779, -4.411], [5.037, 9.792, -4.404], [3.778, 1.778, -4.413], [2.518, 9.794, -4.406], [1.259, 8.905, -4.409], [0.002, 2.666, -4.403], [2.519, 2.668, -4.404], [2.518, 6.23, -4.397], [1.257, 5.341, -4.412], [5.033, 6.233, -4.403], [3.778, 5.337, -4.4], [0.0, 7.121, -3.147], [3.777, 4.451, -3.147], [0.0, 0.0, -3.147], [3.777, 8.011, -3.147], [0.0, 3.561, -3.147], [3.777, 0.89, -3.147], [2.518, 7.121, -3.147], [1.259, 4.451, -3.147], [2.518, 0.0, -3.147], [1.259, 8.011, -3.147], [2.518, 3.561, -3.147], [1.259, 0.89, -3.147], [1.259, 8.902, -1.888], [0.0, 6.231, -1.888], [1.259, 1.78, -1.888], [0.0, 9.792, -1.888], [1.259, 5.341, -1.888], [0.0, 2.67, -1.888], [3.777, 8.902, -1.888], [2.518, 6.231, -1.888], [3.777, 1.78, -1.888], [2.518, 9.792, -1.888], [3.777, 5.341, -1.888], [2.518, 2.67, -1.888], [2.518, 0.0, -0.629], [1.259, 8.011, -0.629], [2.518, 3.561, -0.629], [1.259, 0.89, -0.629], [2.518, 7.121, -0.629], [1.259, 4.451, -0.629], [0.0, 0.0, -0.629], [3.777, 8.011, -0.629], [0.0, 3.561, -0.629], [3.777, 0.89, -0.629], [0.0, 7.121, -0.629], [3.777, 4.451, -0.629], [3.777, 1.78, 0.629], [2.518, 9.792, 0.629], [3.777, 5.341, 0.629], [2.518, 2.67, 0.629], [3.777, 8.902, 0.629], [2.518, 6.231, 0.629], [1.259, 1.78, 0.629], [0.0, 9.792, 0.629], [1.259, 5.341, 0.629], [0.0, 2.67, 0.629], [1.259, 8.902, 0.629], [0.0, 6.231, 0.629], [0.0, 3.561, 1.888], [3.777, 0.89, 1.888], [0.0, 7.121, 1.888], [3.777, 4.451, 1.888], [0.0, 0.0, 1.888], [3.777, 8.011, 1.888], [2.518, 3.561, 1.888], [1.259, 0.89, 1.888], [2.518, 7.121, 1.888], [1.259, 4.451, 1.888], [2.518, 0.0, 1.888], [1.259, 8.011, 1.888], [1.259, 5.341, 3.147], [0.0, 2.67, 3.147], [1.259, 8.902, 3.147], [0.0, 6.231, 3.147], [1.259, 1.78, 3.147], [0.0, 9.792, 3.147], [3.777, 5.341, 3.147], [2.518, 2.67, 3.147], [3.777, 8.902, 3.147], [2.518, 6.231, 3.147], [3.777, 1.78, 3.147], [2.518, 9.792, 3.147], [2.519, 7.115, 4.404], [2.516, 3.558, 4.399], [0.002, 3.558, 4.399], [2.516, -0.006, 4.402], [5.035, -0.003, 4.396], [1.259, 4.449, 4.413], [3.776, 4.445, 4.412], [1.259, 0.888, 4.413], [1.26, 8.005, 4.412], [3.775, 0.887, 4.414], [3.773, 8.009, 4.411], [5.032, 7.12, 4.402], [2.52, 6.228, 5.657], [2.514, 9.787, 5.651], [-0.001, 9.79, 5.644], [0.0, 2.677, 5.651], [2.518, 2.67, 5.645], [5.032, 6.227, 5.655], [1.261, 5.346, 5.684], [1.256, 1.787, 5.676], [3.776, 5.333, 5.689], [3.775, 8.903, 5.675], [1.256, 8.896, 5.682], [3.779, 1.789, 5.681], [2.513, 3.558, 6.884], [5.03, 0.002, 6.876], [2.516, 0.0, 6.883], [2.522, 7.118, 6.895], [0.007, 3.562, 6.889], [5.03, 7.12, 6.896], [3.773, 7.987, 6.946], [1.261, 4.434, 6.96], [1.258, 0.866, 6.946], [3.774, 0.872, 6.953], [3.778, 4.425, 6.977], [1.257, 7.986, 6.972], [5.017, 9.79, 8.067], [2.5, 2.667, 8.086], [2.527, 9.791, 8.081], [2.527, 6.226, 8.103], [0.017, 2.666, 8.085], [5.028, 6.236, 8.116], [1.257, 5.4, 8.216], [1.259, 1.811, 8.203], [1.25, 8.977, 8.195], [3.777, 1.851, 8.209], [3.768, 8.938, 8.222], [3.782, 5.387, 8.244], [2.438, 3.476, 9.156], [4.971, 10.589, 9.147], [0.078, 3.474, 9.155], [2.545, 7.026, 9.183], [2.588, 10.592, 9.159], [5.028, 7.029, 9.206], [3.815, 8.705, 9.568], [1.262, 1.589, 9.641], [1.257, 5.246, 9.678], [3.764, 1.742, 9.669], [3.786, 5.124, 9.673], [1.246, 8.812, 9.664], [1.238, 10.622, 10.305], [3.783, 3.438, 10.309], [1.289, 6.914, 10.374], [3.008, 8.581, 11.501], [4.33, 1.122, 11.772], [1.42, 4.657, 11.838], [3.865, 6.102, 12.239], [1.758, 2.117, 12.682], [0.415, 9.442, 12.426], [4.238, 3.487, 12.946], [1.384, 7.013, 13.086], [2.877, 10.338, 13.435], [2.293, 4.556, 14.051], [3.791, 7.936, 13.99], [0.305, 0.665, 14.024], [3.28, 1.836, 14.968], [4.769, 5.548, 14.765], [1.184, 8.95, 14.977], [0.757, 3.082, 15.338], [2.229, 6.488, 15.671], [3.698, 9.971, 15.989], [3.321, 4.03, 16.475], [4.747, 7.465, 16.634], [1.225, 0.557, 16.362], [0.647, 5.065, 17.349], [2.209, 8.472, 17.342], [4.186, 1.64, 17.296], [1.552, 2.668, 18.005], [3.097, 6.049, 18.224], [5.172, 9.607, 18.253], [4.083, 3.546, 19.087], [0.582, 7.052, 19.254], [2.692, 0.213, 18.672], [1.578, 4.564, 19.874], [3.096, 8.332, 19.612], [5.222, 1.154, 19.764], [4.144, 5.521, 20.626], [1.013, 9.507, 20.593], [2.561, 2.16, 20.68]]}}], "notes_on_the_results": {"notes": ["the search could add or remove atoms at the chemical potentials given, as if from a reservoir, and the interface energy includes what that gained; had the two crystals been their only source, with pure elements left over, the same cells would give −0.97 J/m², or less if those elements reacted in turn"]}, "run_times": ["structure search with the learned potential PET-MAD, 4 runs (242 to 266 atoms): 1,100 to 2,457 s each on 16 vCPUs (AMD EPYC, Intel Xeon).", "r²SCAN relaxation in our DFT code (255 atoms): 1,292 s on 16 vCPUs (Intel Xeon).", "r²SCAN single point in our DFT code (255 atoms): 4,668 s on 16 vCPUs (Intel Xeon)."]}